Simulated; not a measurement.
{"formula": "Sr3Ga3Ge2NbO14", "space_group": "P321", "property": "electric field gradients and quadrupole couplings", "method": {"name": "r²SCAN", "program": "dft", "known_error": "In our tests on 74 crystals, 83 quadrupole couplings of various elements lay typically 10% from the measured ones, and within 25% four times in five, though small ones can be far off."}, "notes": ["The gradients are for atoms at rest. Vzz is the tensor's principal value of largest size. A coupling is the size of eQVzz/h, for the isotope's tabulated quadrupole moment Q (Stone, IAEA, INDC(NDS)-0833, 2021). A site's number counts its element's sites in the structure's order.", "The remaining notes are on the crystal's structure and ground state.", "In a wide-gap oxide of Ti, V, Nb, Ta, Mo or W, the gap in r²SCAN is typically 0 to 15% below the measured edge of absorption, by our tests."], "structure": {"cell": {"a": 8.39, "c": 5.12}, "sites": [["Sr", "3e", 0.4247, 0, 0], ["Ga", "3f", 0.7519, 0, 0.5], ["Ge", "2d", "1/3", "2/3", 0.4686], ["Nb", "1a", 0, 0, 0], ["O", "2d", "1/3", "2/3", 0.8034], ["O", "6g", 0.0897, 0.2183, 0.7666], ["O", "6g", 0.1587, 0.6951, 0.3201]], "relaxed_in": "r²SCAN", "starting_structure": "a calculated one from the Materials Cloud three-dimensional crystals database, as copied in the data set Massive Atomic Diversity"}, "values": {"sites": {"Sr": {"Vzz_1e21_V_per_m2": 3.83, "asymmetry": 0.63, "isotope": "87Sr", "quadrupole_coupling_size_MHz": 28.2, "highest_NQR_line_MHz": 4.55}, "Ga": {"Vzz_1e21_V_per_m2": -5.8, "asymmetry": 0.03, "Vzz_axis": "at 26° to its shortest bond (to O)", "isotope": "69Ga", "quadrupole_coupling_size_MHz": 24.0, "highest_NQR_line_MHz": 12.0}, "Ge": {"Vzz_1e21_V_per_m2": -6.84, "asymmetry": 0.0, "isotope": "73Ge", "quadrupole_coupling_size_MHz": 32.4, "highest_NQR_line_MHz": 5.4}, "Nb": {"Vzz_1e21_V_per_m2": -5.78, "asymmetry": 0.0, "isotope": "93Nb", "quadrupole_coupling_size_MHz": 44.7, "highest_NQR_line_MHz": 7.46}, "O1": {"Vzz_1e21_V_per_m2": 9.48, "asymmetry": 0.0, "isotope": "17O", "quadrupole_coupling_size_MHz": 5.87, "highest_NQR_line_MHz": 1.76}, "O2": {"Vzz_1e21_V_per_m2": 5.94, "asymmetry": 0.15, "isotope": "17O", "quadrupole_coupling_size_MHz": 3.67, "highest_NQR_line_MHz": 1.1}, "O3": {"Vzz_1e21_V_per_m2": 8.44, "asymmetry": 0.5, "isotope": "17O", "quadrupole_coupling_size_MHz": 5.22, "highest_NQR_line_MHz": 1.5}}}, "ground_state": {"method": "r²SCAN", "program": "dft", "energy_above_hull_meV_per_atom": 0, "magnetic_order": "none"}, "notes_on_the_results": {"notes": ["Among the atoms of Ga, Vzz lies along 3 different directions.", "By Löwdin's projections, Ga's p orbital along the axis of Vzz holds 0.44 electrons, and the two across it 0.42 each on average. These counts move charge from anions to cations, so they compare only between sites with like neighbours, and to about 0.03 electron. In our tests an imbalance of under 0.2 electron followed the gradient poorly."]}, "run_times": {"this_property": ["r²SCAN single point with electric field gradients (23 atoms, 180 k-points): 29 s on 4 vCPUs (AMD EPYC).", "r²SCAN single point (23 atoms, 180 k-points): 48 s on 4 vCPUs (AMD EPYC).", "Together these used 5.1 vCPU-minutes."]}}